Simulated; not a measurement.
{"formula": "MnAsS", "space_group": "P2_1/c", "property": "Bader charges", "method": {"name": "r²SCAN, with Bader's analysis of the density", "program": "our DFT code", "known_error": "In our tests on over 100 crystals, our DFT code's and VASP's mean charges of an element differed by 0.01 e in the median, and by about 0.3 e at most, in perchlorates, where our DFT code's match a calculation with all the electrons."}, "notes": ["A Bader charge is not an oxidation state: in a salt it's usually smaller, and in an alloy it also counts how the atoms share the space.", "Our own script averages the atoms' charges, and gives any maximum of the density on a bond between two like atoms of a non-metal or metalloid to those atoms.", "Electrons between the atoms, as in an electride, count as an atom's unless the density has a maximum there.", "The remaining notes are on the crystal's structure and ground state.", "r²SCAN can give a metal moments that are too large, or that the real one lacks, and can choose the wrong order.", "r²SCAN's large moments on Mn made several metals' volumes over 5% too large in our tests."], "caution": "The crystal's structure or ground state is in some doubt; see the notes after the results.", "structure": {"cell": {"a": 6.141, "b": 6.208, "c": 6.192, "beta": 105.3}, "sites": [["Mn", "4e", 0.2292, 0.0093, 0.2341], ["As", "4e", 0.3489, 0.6199, 0.1482], ["S", "4e", 0.1636, 0.1068, 0.8313]], "relaxed_in": "r²SCAN", "starting_structure": "a calculated one from the Alexandria database"}, "values": {"mean_charges_e": {"Mn": 1.1, "As": -0.2, "S": -0.9}, "mean_basin_volumes_Å3": {"Mn": 11.6, "As": 22.7, "S": 22.7}}, "ground_state": {"method": "r²SCAN", "program": "our DFT code", "energy_above_hull_meV_per_atom": 231, "magnetic_order": "antiferromagnetic", "kind_of_order_is_decided_in_this_method": false}, "notes_on_the_results": {"notes": ["The remaining notes are on the crystal's structure and ground state.", "Another structure of this formula, one built by analogy with a form of CoAsS, in space group Pca2_1, lies 22 meV per atom below the crystal.", "The magnetic order is undecided, since the lowest states are too close to rank with confidence.", "Against the structure on which the magnetic orders were first compared, the lowest one's relaxation strains the crystal by up to 2.2% and shifts atoms by up to 0.06 Å."]}, "run_times": {"this_property": ["Our DFT code, r²SCAN single point with Bader charges (24 atoms, 196 k-points, spin-polarised): 94 s on 16 vCPUs (Intel Xeon)."]}}